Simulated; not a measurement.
{"formula": "Sr2SnO4", "space_group": "I4/mmm", "property": "point defect", "of": {"defect": "Li on Sr's site"}, "method": {"name": "HSE06 supercell at one k-point, with the atoms held where r²SCAN left them after a search in PBEsol, and corrected for its size", "program": "VASP 6.6.1, with our DFT code for the band gap and the permittivities, and pydefect 0.10.1 for the correction", "known_error": "Only two deep acceptors' levels were checked, which were 0.06 and 0.13 eV deeper than measured; it binds localised holes less deeply than our study in r²SCAN, by up to 2 eV in the widest gaps."}, "notes": ["Charges from +1 to −1 were calculated, in a supercell of 63 atoms whose images lie 10.7 Å apart. There, at one mean-value k-point, away from Γ, VASP relaxed eight defect structures with PBEsol, and then, with r²SCAN, the best at each charge that the defect held. A relaxation stops, often at its first step in the second functional, once it is predicted to gain under 4 meV more in the first or 8 meV in the second, and that gain is counted. One that runs out of steps may have up to 50 meV left. The size correction (after Kumagai and Oba) uses a static permittivity of 12 to 28 by axis.", "VASP then ran HSE06 on three of the defect's structures and on the perfect cell, with the atoms held. Those are the states that were stable in r²SCAN or might become so, and the hybrid hasn't tested any other charge. The valence-band top is the perfect cell's highest level, moved by r²SCAN's step from its k-point to the true top, and the gap of 4.5 eV is HSE06's by our DFT code. These values leave out spin–orbit coupling, which hardly changes the ground state's gap.", "The remaining notes are on the crystal's structure and ground state.", "The gap in r²SCAN is typically 20 to 30% too narrow, by our tests."], "caution": "Some of these results are doubtful; see the notes after them.", "values": {"host_band_gap_eV": 4.51, "stable_charges": [1, -1], "further_charges_may_be_stable": true, "transition_levels": [{"charges": "+1/-1", "above_valence_band_eV": 0.92, "below_conduction_band_eV": 3.59}]}, "structure": {"cell": {"a": 4.057, "c": 12.622}, "sites": [["Sr", "4e", 0, 0, 0.3537], ["Sn", "2a", 0, 0, 0], ["O", "4c", 0, 0.5, 0], ["O", "4e", 0, 0, 0.1633]], "relaxed_in": "r²SCAN", "starting_structure": "a calculated one from the Materials Project"}, "ground_state": {"method": "r²SCAN", "program": "our DFT code", "energy_above_hull_meV_per_atom": 6, "magnetic_order": "none"}, "notes_on_the_results": {"notes": ["As the Fermi level rises through the gap, the defect's charge goes from +1 to −1. (+1/−1) lies 0.92 eV above the valence-band top and 3.59 eV below the conduction-band bottom. It takes more than one electron at once, but there the charge 0 lies 0.06 eV higher, so near that a negative U isn't shown.", "Counting from the valence-band top, the study from r²SCAN's energies, in the same gap, has (+1/0) unsettled at 0.41 eV; (0/−1) at 1.17 eV. That study's energy at a charge of 0 isn't plain r²SCAN's, whose self-interaction tends to spread a carrier. The trapped hole's energy is taken from its orbital, as calculated in the same structure without that carrier.", "At a charge of −1, it has 4 O at 2.03 to 2.46 Å, where Sr had 9 O at 2.40 to 2.88 Å (of which 5 O are now 2.96 to 3.33 Å away), and lies 0.5 Å off the site. At a charge of +1, it has 4 O at 2.01 to 2.17 Å, where Sr had 9 O at 2.40 to 2.88 Å (of which 5 O are now 3.37 to 3.73 Å away), and lies 0.8 Å off the site, and one O atom has moved 1.2 Å off its site.", "At a charge of +1, HSE06 leaves a force of 0.8 eV/Å, net of any in the perfect cell, on an atom, so that state might gain up to some tenths of an eV by relaxing. With self-interaction taken out, the study in r²SCAN traps a hole 1.17 eV from the valence-band top, at a charge of 0. Methods can differ by half an eV or more on such a carrier, even on one structure.", "Places off the site weren't searched at a charge of −1, and so small an ion may lie lower at one. This Li has no valence electron left to give once the defect's charge is −1, so at +1 the further holes are on the host's atoms, some of which may have formed a new bond. Only the nearest neighbours are listed, so longer bonds may be left out.", "HSE06 often makes so wide a gap too narrow, by a few tenths of an eV or, in the widest, by over 2 eV, so levels may lie further from one edge or both than is given, and one just inside the true gap may be missed.", "The remaining notes are on the crystal's structure and ground state.", "The crystal lies 6 meV per atom above another structure of this formula, one from the Materials Project in space group P4_2/ncm."]}, "run_times": {"this_property": ["Our DFT code, r²SCAN single point (7 atoms, 100 k-points): 3 s on 4 vCPUs (AMD EPYC).", "Our DFT code, HSE06 single point with band energies (7 atoms, 75 k-points, bands at 2 k-points): 16 s on 16 vCPUs (AMD EPYC).", "Our DFT code, r²SCAN single point with band energies (7 atoms, 243 k-points, bands at 4 k-points): 4 s on 4 vCPUs (AMD EPYC).", "Our DFT code, r²SCAN DFPT Γ-point phonons, permittivity and Born charges with their ground state (7 atoms, 100 k-points, further k-points of its own for the field's response): 16 s on 4 vCPUs (AMD EPYC).", "pydefect, finite-size charge corrections, 18 runs: 2 to 3 s each on 4 vCPUs (AMD EPYC), summing to 46 s.", "Its runs, timed or not, include those on the perfect crystal, and the semilocal search for the defect's structures."]}}